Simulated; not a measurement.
{"formula": "NbFe4P2", "space_group": "P4_2/mnm", "property": "plasma frequency and Fermi velocity", "method": {"name": "r²SCAN", "program": "The DFT code and BoltzTraP2 26.3.1", "known_error": "In our tests on 28 metals, its plasma frequencies missed the measured ones by 13% in the median and were mostly too high, most of all in the magnets Fe and FeSn, at 1.7 and 2.6 times the measured."}, "notes": ["BoltzTraP2 interpolated the bands from 804 irreducible k-points. The sums over the Fermi surface are at 300 K, without spin–orbit coupling. The plasma frequency is Drude's, unscreened. All electrons are taken to have one mean free path λ, which isn't calculated. Correlations that make electrons heavier are left out.", "These are the figures of the magnetic order that is given, and can change much with that order.", "The remaining notes are on the crystal's structure and ground state.", "r²SCAN puts the magnetic metals Cr, Fe and Co too low in energy beside many of their compounds, so one that has been made can seem unstable, most of all where that element is among its competing phases.", "r²SCAN can give a metal moments that are too large, or that the real one lacks, and can choose the wrong order."], "values": {"plasma_frequency_eV": 2.76, "rms_fermi_velocity_1e5_m_per_s": 2.56, "resistivity_times_mean_free_path_1e-16_ohm_m2": 18.7, "lowest_plasma_frequency_eV": 2.58, "highest_plasma_frequency_eV": 3.09, "resistivity_times_mean_free_path_along_best_axis_1e-16_ohm_m2": 13.6, "resistivity_times_mean_free_path_along_worst_axis_1e-16_ohm_m2": 23.1, "spin_polarisation_of_current_percent": 1}, "structure": {"cell": {"a": 6.831, "c": 3.637}, "sites": [["Nb", "2a", 0, 0, 0], ["Fe", "8i", 0.1606, 0.5912, 0], ["P", "4f", 0.2879, 0.2879, 0]], "relaxed_in": "r²SCAN", "starting_structure": "a calculated one, made by putting other elements into a structure from the Materials Project or the Crystallography Open Database and relaxing it with the learned potential PET-OMat"}, "ground_state": {"method": "r²SCAN", "program": "dft", "energy_above_hull_meV_per_atom": 73, "magnetic_order": "ferromagnetic"}, "notes_on_the_results": {"notes": ["The plasma frequency is 2.58 eV in the ab plane and 3.09 along c, with a root mean square of 2.76.", "The resistivity times λ is 23.1 × 10⁻¹⁶ Ω m² in the ab plane and 13.6 along c, with a harmonic mean of 18.7.", "The mean plasma frequency is 1.97 eV for the majority spin and 1.94 eV for the minority spin, which add in squares. In these sums the two spins have 0.17 and 0.37 states per eV and atom, with root-mean-square velocities of 3.23 and 2.18 × 10⁵ m/s. With one relaxation time, the current's spin polarisation is 1%, in favour of the majority spin."]}, "run_times": {"this_property": ["r²SCAN single point with band energies, 9 runs (14 atoms, 504 k-points, spin-polarised): from 17 s (bands at 60 k-points) to 34 s (bands at 320 k-points) on 16 vCPUs (AMD EPYC), summing to 3.7 min.", "BoltzTraP2, band interpolation and Boltzmann transport, 4 runs (14 atoms, 18 bands): from 5 s (60 irreducible k-points) to 12 s (804 irreducible k-points) on 4 vCPUs (AMD EPYC), summing to 29 s.", "Together these used 61 vCPU-minutes."]}}